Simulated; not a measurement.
{"formula": "YAuSn", "space_group": "P6_3mc", "property": "Raman spectrum", "method": {"name": "harmonic modes at Γ, from force constants by perturbation theory in r²SCAN", "program": "The DFT code, with our own scripts for the modes and their symmetries", "known_error": "In our tests on 8 metals, half of 23 measured Raman lines were met within 2.1%, but three were 13 to 15% off."}, "notes": ["The lines' areas aren't calculated.", "The k-points can move a metal's low modes far: in our tests a denser mesh raised one by half in one metal, and made a large imaginary one real in another.", "The values leave out spin–orbit coupling.", "The remaining notes are on the crystal's structure and ground state.", "A real form can lie above another if it is made at high pressure or temperature. DFT can also misrank two forms, as r²SCAN puts rutile above anatase, and hcp Co above bcc."], "caution": "Some of these results are doubtful; see the notes after them.", "values": {"lines_allowed_by_symmetry": 7, "strongest_line_cm-1": null, "strongest_line_percent_of_area": null, "strongest_line_efficiency_1e-9_per_cm_per_sr": null, "total_efficiency_1e-9_per_cm_per_sr": null, "lines": [{"frequency_cm-1": 63, "symmetry": "E2", "kinetic_energy_and_motion": "Au 78%"}, {"frequency_cm-1": 92, "symmetry": "A1", "kinetic_energy_and_motion": "Au 49%, Y 37%"}, {"frequency_cm-1": 126, "symmetry": "E2", "kinetic_energy_and_motion": "Y 54%, Sn 46%"}, {"frequency_cm-1": 129, "symmetry": "E1", "kinetic_energy_and_motion": "Au 50%, Y 32%, Sn 18%"}, {"frequency_cm-1": 137, "symmetry": "A1", "kinetic_energy_and_motion": "Sn 57%, Y 41%"}, {"frequency_cm-1": 164, "symmetry": "E2", "kinetic_energy_and_motion": "Sn 41%, Y 38%, Au 22%"}, {"frequency_cm-1": 166, "symmetry": "E1", "kinetic_energy_and_motion": "Sn 53%, Y 46%"}], "optical_modes_by_where_symmetry_allows_them": {"Raman": "3E2", "Raman and infrared": "2A1 + 2E1", "neither Raman nor infrared": "3B1"}}, "structure": {"cell": {"a": 4.669, "c": 7.481}, "sites": [["Y", "2a", 0, 0, 0], ["Au", "2b", "1/3", "2/3", 0.1712], ["Sn", "2b", "1/3", "2/3", 0.775]], "relaxed_in": "r²SCAN", "starting_structure": "a measured one from the Crystallography Open Database"}, "ground_state": {"method": "r²SCAN", "program": "dft", "energy_above_hull_meV_per_atom": 51, "magnetic_order": "none"}, "notes_on_the_results": {"notes": ["In r²SCAN the crystal has no gap, so any laser would be in resonance.", "A separate calculation of its harmonic spectrum, by frozen waves, found no imaginary mode at its own wavevectors.", "The remaining notes are on the crystal's structure and ground state.", "The crystal lies 51 meV per atom above another structure of this formula, one built by analogy with a form of HoAuSn, in space group F-43m."]}, "run_times": {"this_property": ["r²SCAN DFPT Γ-point phonons with their ground state (6 atoms, 847 k-points): 3.1 min on 16 vCPUs (AMD EPYC)."]}}